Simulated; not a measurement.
{"formula": "LaHfSn", "space_group": "P4/nmm", "property": "Mössbauer parameters", "of": {"nucleus": "119Sn"}, "method": {"name": "r²SCAN", "program": "dft", "known_error": "In our tests its isomer shifts missed 27 measured ones by 0.12 mm/s on average, and its splittings were typically a quarter off, and too large for tin(II)."}, "notes": ["The parameters are for atoms at rest. Velocities are for the γ ray of 23.87 keV. The splitting has the sign of eQVzz, for the excited level's tabulated quadrupole moment Q of −132 mb (Stone, IAEA, INDC(NDS)-0833, 2021).", "The hyperfine field rests on the calculated magnetic order, leaves out its orbital and dipolar parts, and isn't given as a value. At Sb in Pd₂MnSb it was 15% too large (Phys. Rev. C 13, OSTI 7362589).", "The isomer shift is against CaSnO₃ or SnO₂, from the density at the nucleus by a straight line that is fitted to the measured shifts of 27 sites. How well it ranks similar crystals hasn't been tested.", "Spin–orbit coupling is left out, which can move the gradients at and beside Hf and Sn. In our tests it moved some heavy elements' by next to nothing, and Bi's in Bi₂Se₃ by over half.", "The gradients are those of the magnetic state, whose order, uneven filling of the orbitals or slight distortion can give a site a gradient or an asymmetry that the structure's symmetry forbids.", "A range runs over a site's atoms, which the magnetic state makes differ.", "The remaining notes are on the crystal's structure and ground state.", "r²SCAN can give a metal moments that are too large, or that the real one lacks, and can choose the wrong order."], "caution": "The crystal's structure or ground state is in some doubt; see the notes after the results.", "values": {"sites": {"Sn": {"isomer_shift_mm_per_s": 1.74, "quadrupole_splitting_mm_per_s": {"from": -0.16, "to": -0.13}, "Vzz_1e21_V_per_m2": {"from": 1.51, "to": 1.93}, "asymmetry": 0, "Vzz_axis": "along c", "contact_hyperfine_field_T": null}}}, "structure": {"origin_choice": 2, "cell": {"a": 4.462, "c": 8.678}, "sites": [["La", "2c", 0.25, 0.25, 0.3487], ["Hf", "2a", 0.75, 0.25, 0], ["Sn", "2c", 0.25, 0.25, 0.761]], "relaxed_in": "r²SCAN", "starting_structure": "a calculated one from the Alexandria database"}, "ground_state": {"method": "r²SCAN", "program": "dft", "energy_above_hull_meV_per_atom": 69, "magnetic_order": "ferromagnetic", "kind_of_order_is_decided_in_this_method": false}, "notes_on_the_results": {"notes": ["At Sn the calculation gives a contact hyperfine field of −13.1 to +2.9 T, counted as positive along the crystal's net spin moment.", "By Löwdin's projections, Sn's valence shell holds 1.33 s and 3.23 p electrons, of which the p orbital along the axis of Vzz holds 1.11 electrons, and the two across it 1.06 each on average. These counts move charge from anions to cations, so they compare only between sites with like neighbours, and to about 0.03 electron. In our tests an imbalance of under 0.2 electron followed the gradient poorly. In a few test crystals an s electron was worth about +3.6 mm/s of shift, and a p electron −0.4.", "The remaining notes are on the crystal's structure and ground state.", "The magnetic order is undecided, since the lowest states are too close to rank with confidence."]}, "run_times": {"this_property": ["r²SCAN single point with electric field gradients, 2 runs (12 atoms, spin-polarised): 74 s (256 k-points) and 85 s (588 k-points) on 16 vCPUs (AMD EPYC).", "r²SCAN single point (12 atoms, 256 k-points, spin-polarised): 67 s on 16 vCPUs (AMD EPYC).", "Together these used 60 vCPU-minutes."]}}